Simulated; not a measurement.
{"formula": "Ni5PtSn2", "space_group": "I4/mmm", "property": "optical response and colour of a metal", "method": {"name": "r²SCAN", "program": "dft", "known_error": "In our tests on 21 metals, its reflectance near 633 nm missed the measured one by 4 percentage points in the median, but by 19 to 28 in copper, TiN and AuAl₂, and in an earlier test by 38 in VN."}, "notes": ["The spectrum is that of independent particles, without local fields or spin–orbit coupling. The free electrons' damping isn't calculated, but taken as 0.1 eV. The transitions between bands are smeared by 0.1 eV, and their lifetimes, which would smooth peaks and dips, are left out.", "A reflectance is a flat surface's at normal incidence, and the colour is that of its mirror reflection in daylight. They and ε are means over polarisations. The film is free-standing and has that mean ε, and the sunlight is AM1.5G. The sphere is far smaller than the wavelength, and a value for a range is a mean over photon energy.", "The lowest plasmon is taken as the first energy at which ε₁ rises through zero with an ε₂ under 2, or under 5 if that zero is sharp. The strongest peak of energy loss can lie far higher. Over 8 eV ε₁ often grazes zero, so the plasmon can be many eV wide, and another zero could have counted. Its energy hasn't been tested against measurement."], "values": {"unscreened_plasma_energy_of_free_electrons_eV": 1.85, "polarisation_of_plasmon_and_onset": "none, as they are those of the mean ε", "lowest_plasmon_eV": 16.08, "interband_onset_eV": null, "reflectance_percent": {"450 nm": 52, "550 nm": 65, "633 nm": 68, "650 nm": 68}, "permittivity_at_633_nm": {"ε1": -12, "ε2": 25}, "interband_ε2": {"0.5 eV": 35, "0.75 eV": 68, "1 eV": 74, "1.25 eV": 64, "1.5 eV": 46, "2 eV": 23, "3 eV": 10, "5 eV": 8.2}, "plasmonic_quality_−ε1/ε2_at_633_nm": 0.5, "colour_CIELAB": {"L*": 84, "a*": -1, "b*": 11, "C*": 11}, "sunlight_absorbed_by_an_opaque_piece_percent": 35, "daylight_through_a_10_nm_film_percent": 23, "width_of_hyperbolic_range_eV": 0.0, "absorption_of_a_small_sphere_in_water_um2_per_um3": {"400 to 700 nm": 18, "700 to 1350 nm": 2.8}, "mean_interband_ε2_from_800_to_2500_nm": 61}, "structure": {"cell": {"a": 5.365, "c": 7.384}, "sites": [["Ni", "2a", 0, 0, 0], ["Ni", "8f", 0.25, 0.25, 0.25], ["Pt", "2b", 0, 0, 0.5], ["Sn", "4c", 0, 0.5, 0]], "relaxed_in": "r²SCAN", "starting_structure": "a calculated one from the Alexandria database"}, "ground_state": {"method": "r²SCAN", "program": "dft", "energy_above_hull_meV_per_atom": 41, "magnetic_order": "none"}, "notes_on_the_results": {"notes": ["The free electrons' plasma energy is 1.85 eV (1.9 across c and 1.8 along c). The mean ε₁ first rises through zero at 0.21 eV, but with an ε₂ of 62 that is too damped to count as a plasmon. The lowest zero that is sharp, or has little loss, is the plasmon at 16.08 eV.", "Up to 8 eV, the mean ε₂ of the transitions between bands has a local peak of 74 at 1.0 eV. It is already over 1 at 0.3 eV, the lowest energy that is looked at, so no onset is given. A clear window, in which it stays under 1 just above the plasmon, is looked for only where the plasmon lies under 5 eV.", "At 633 nm, depending on the polarisation, it reflects 66% across c and 71% along c, a contrast of 6 points by the unrounded values.", "The absorption of a small sphere of it in water has no strong, clear peak between 0.5 and 5 eV, but rises to 56 μm² per μm³ by 5 eV. The sphere's plasmon needs ε₁ near −3.5 and a small ε₂.", "From 3.58 eV to 4.36 eV, ε₁ is negative for one polarisation and positive for another, and that is the widest of several such stretches. But to count as hyperbolic it has to be larger in size than ε₂ in both, and no such range is 0.05 eV wide. Within that stretch it comes nearest at 3.82 eV, where ε is −1.2 + 10i across c and 1.2 + 10i along c."]}, "run_times": {"this_property": ["r²SCAN single point with independent-particle optics (8 atoms, 8×8×8 k-mesh, 134 bands, k·p interpolation between the k-points): 80 s on 4 vCPUs (AMD EPYC)."]}}